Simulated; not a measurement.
{"formula": "K3PaTa2O9", "space_group": "P-3m1", "property": "orbital make-up of the electronic states", "method": {"name": "r²SCAN, with Löwdin's projections of the states", "program": "our DFT code", "known_error": "In our tests on 61 crystals, our DFT code and VASP agreed within 0.05 eV on a centre and 1 point on a share nine times in ten, but another choice of orbitals often changes a share by 10 to 60% of itself, and typically moves a centre by 0.1 eV, or by 0.3 for an early metal's d and 0.7 for a metal's p."}, "notes": ["Our DFT code projects the states on free atoms' orbitals, made orthogonal by Löwdin's method, and our own script averages over energy, so counts and shares are approximate.", "A shell's centre is the mean energy of the middle 80% of its filled states, over all its element's atoms, and its marks are the means around their 10% and 90% points. Its count includes its share of the bonds, so a formally empty shell has one too.", "What a shell has below the lowest energy that is counted, as in the 2s bands of N, O and F, is left out, so its count can be short.", "Energies are from the valence-band top, and states are counted down to −12 eV, or −17 for K 3p. A shell may have gaps between its marks, so its centre is a mean and needn't be a level. Weight in a distant band can pull a mark far out, and the centre too.", "In reality the 5f states of Pa are much changed by spin–orbit coupling and by correlation, which are left out, so their figures are only a rough guide.", "The shares of the highest filled and the lowest empty state are means over any states that are degenerate with them. Those within 0.3 eV can differ, since a flatter band nearby can outweigh that state.", "The rest of the states lies in shells that aren't named, such as most elements' outer s, or in no orbital, as between the atoms. Most metals' empty p shells aren't projected on, so their neighbours' counts and shares take in part of that weight.", "The d shell of Pa is wide enough to take in part of the neighbours' states, so its weight in the filled states can be too high.", "These states are calculated without spin–orbit coupling, which would split Ta 5d.", "The remaining notes are on the crystal's structure and ground state.", "Few compounds of Pa have been made, so a missing competing phase is likelier than usual.", "Where empty 5f levels set the gap, that in r²SCAN can be far narrower than a hybrid functional's, and we haven't tested it against measurement.", "With spin–orbit coupling a gap in r²SCAN is usually too narrow, so it needn't be nearer the real one than the gap without."], "values": {"filled_shells": {"K 3p": {"electrons_per_atom": 6.0, "centre_eV": -11.43, "lower_mark_eV": -11.5, "upper_mark_eV": -11.3}, "Pa 6d": {"electrons_per_atom": 1.7, "centre_eV": -2.92, "lower_mark_eV": -5.7, "upper_mark_eV": -1.5}, "Pa 5f": {"electrons_per_atom": 1.5, "centre_eV": -1.77, "lower_mark_eV": -3.3, "upper_mark_eV": -0.9}, "Ta 5d": {"electrons_per_atom": 2.3, "centre_eV": -3.44, "lower_mark_eV": -4.8, "upper_mark_eV": -2.1}, "O 2p": {"electrons_per_atom": 4.9, "centre_eV": -2.0, "lower_mark_eV": -4.1, "upper_mark_eV": -0.4}}, "shares_within_0.3_eV_of_the_valence_band_top_percent": {"O 2p": 97, "Pa 5f": 1, "the rest": 2}, "shares_within_0.3_eV_of_the_conduction_band_bottom_percent": {"Pa 5f": 63, "Ta 5d": 30, "Pa 6d": 4, "O 2p": 2, "the rest": 1}, "shares_of_the_highest_filled_state_percent": {"O 2p": 99, "the rest": 1}, "shares_of_the_lowest_empty_state_percent": {"Ta 5d": 79, "Pa 6d": 17, "O 2p": 3, "the rest": 2}}, "structure": {"cell": {"a": 5.807, "c": 7.142}, "sites": [["K", "1a", 0, 0, 0], ["K", "2d", "1/3", "2/3", 0.3303], ["Pa", "1b", 0, 0, 0.5], ["Ta", "2d", "1/3", "2/3", 0.8443], ["O", "3e", 0.5, 0, 0], ["O", "6i", 0.1744, 0.8256, 0.6794]], "relaxed_in": "r²SCAN", "starting_structure": "a calculated one from the Alexandria database"}, "ground_state": {"method": "r²SCAN", "program": "our DFT code", "energy_above_hull_meV_per_atom": 11, "magnetic_order": "none"}, "notes_on_the_results": {"notes": ["The highest energy at which K 3p holds most of the states is −11.23 eV, and the next band begins 6.20 eV above that."]}, "run_times": {"this_property": ["Our DFT code, r²SCAN single point with density of states (15 atoms, 100 k-points, 968-point k-mesh for the density of states): 19 s on 16 vCPUs (Intel Xeon)."]}}